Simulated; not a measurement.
{"formula": "Cs3YAc2S6", "space_group": "C2/m", "property": "effective masses", "method": {"name": "r²SCAN+rVV10 without spin–orbit coupling or phonons, as the bare bands' conductivity masses, averaged over each edge's carriers at 300 K", "program": "The DFT code and BoltzTraP2 26.3.1", "known_error": "In our tests against HSE06 with spin–orbit coupling, r²SCAN's mean masses were 8% off for the electrons of 12 semiconductors and 13% off for the holes of nine, which were mostly too light."}, "notes": ["A carrier's mass is the harmonic mean over directions.", "The distance to the next band is the least at one k-point, among the states within 0.1 eV of the edge.", "Spin–orbit coupling on its heavy atoms can change the masses markedly.", "Coordinates of k are in the reciprocal axes of the conventional cell.", "The remaining notes are on the crystal's structure and ground state.", "The gap in r²SCAN+rVV10 is typically 20 to 30% too narrow, by our tests."], "values": {"electron_mass_mₑ": 0.54, "electron_masses_by_direction_mₑ": {"along b": 0.51, "at 4° from the normal to the bc plane": 0.52, "at 4° from c": 0.6}, "electron_density_of_states_mass_mₑ": 1.1, "effective_density_of_conduction_states_at_300_K_per_cm3": 3.1e+19, "conduction_bottom_at": "zone-boundary point k = (0, 1, 0)", "distance_to_the_next_conduction_band_eV": 0.44, "hole_mass_mₑ": 2.3, "hole_masses_by_direction_mₑ": {"at 13° from a": 1.7, "along b": 2.3, "at 13° from the normal to the ab plane": 3.2}, "hole_density_of_states_mass_mₑ": 4.9, "effective_density_of_valence_states_at_300_K_per_cm3": 2.7e+20, "valence_top_at": "Γ", "distance_to_the_next_valence_band_eV": 0.0}, "structure": {"cell": {"a": 7.489, "b": 12.966, "c": 8.43, "beta": 107.23}, "sites": [["Cs", "2a", 0, 0, 0], ["Cs", "4g", 0, 0.3312, 0], ["Y", "2d", 0, 0.5, 0.5], ["Ac", "4h", 0, 0.1665, 0.5], ["S", "4i", 0.2502, 0, 0.6912], ["S", "8j", 0.2201, 0.3432, 0.6899]], "relaxed_in": "r²SCAN+rVV10", "starting_structure": "a calculated one from the Alexandria database"}, "ground_state": {"method": "r²SCAN+rVV10", "program": "dft", "energy_above_hull_meV_per_atom": 16, "magnetic_order": "none"}, "run_times": {"this_property": ["r²SCAN+rVV10 single point with band energies, 5 runs (12 atoms, 3×3×3 k-mesh): from 15 s (bands at 55 k-points) to 55 s (bands at 320 k-points) on 16 vCPUs (Intel Xeon), summing to 3.5 min.", "r²SCAN+rVV10 single point with band energies (12 atoms, 3×3×3 k-mesh, bands at 5 k-points): 56 s on 4 vCPUs (Intel Xeon).", "BoltzTraP2, band interpolation and Boltzmann transport (12 atoms, 9 bands, 568 irreducible k-points): 26 s on 4 vCPUs (Intel Xeon).", "Together these used 62 vCPU-minutes."]}}